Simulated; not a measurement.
{"defect": "a vacancy of N", "passivant": "O", "place": "0.5 Å into the GaN from interface 1, GaN(1-100) under SiO₂", "stack": "SiO₂ on GaN(1-100)", "series": ["the passivants of one N vacancy (at N148, a vacancy of N) in a stack of SiO₂ on GaN(1-100), by the passivant"], "model": "The clean cell has 269 atoms and is 12.7 × 10.4 Å in the plane. It repeats 13 Å of GaN and 12 Å of amorphous SiO₂, with no vacuum. In the plane the GaN has r²SCAN's lattice constant (a = 3.184 Å). The film is one small, fully bonded network of about 2.2 g/cm³, which stands in for the glass. Each face has seven Ga–O and seven N–Si bonds to the film. The cell is one of 48 networks that were annealed by switching bonds under a model of springs, with four H atoms on chosen sorts of site. The learned potential PET-MAD relaxed the lowest, and r²SCAN chose among eight for a low energy, a clean gap, a small field in the channel and a usual density. The cell was aged until 47 anneals and pushes with PET-MAD proposed nothing that r²SCAN put 0.01 eV lower. r²SCAN then relaxed its atoms and its period. A real interface has many local structures, and this is only one.", "method": "Plane-wave PAW DFT in our DFT code, with waves that fade out about a cutoff of 510 eV and end at 561, the one k-point (¼, ¼, ¼) and 0.01 eV of Gaussian smearing. The meta-GGA r²SCAN and the screened hybrid HSE06 each relaxed all the atoms, at a fixed lattice. The learned potential PET-MAD, which knows no charge, relaxed 118 starts of the bare defect and 52 with the passivant, and proposed their forms. Rough neutral single points, and then the relaxed states' orbitals, suggested which charges could be stable with the Fermi level between about -0.9 and 4.8 eV on HSE06's scale below. No charge past ±4 was tried, nor past ±2 in a cell that differs from the clean one only by an O atom or an added H. r²SCAN relaxed the likeliest forms, and any that were built by rule, with the charge +3, +2, +1, 0, −1, −2 or −3 when bare and +1, 0 or −1 with the passivant. In each charge that the bare defect or the passivated one held, it also relaxed any new form among the lowest two that another learned potential found from those forms and 32 or more distortions. For the bare and the passivated defect that search had two rounds, whose starts and forms are counted together, repeats included. The second had more and other distortions, and handed up to twice as many forms to r²SCAN. HSE06 relaxed the lowest of them, and further starts. Each charge's lowest state was then solved again with a free spin and a search for lower electronic states. A charge counts only if it stays at the defect, and its periodic images are removed by this study's own solution of Komsa and Pasquarello's model for layered dielectrics. The single points are only of the charges that HSE06 holds. So small a cell can't show a shallow level. A layer's band edges are calculated apart, in the same functional on a k-mesh, and lined up by the potential at its inner atoms. They are the bulk material's, and lack a thin layer's confinement, though a monolayer's are those of the lone sheet. A crystal's have r²SCAN's shift from spin–orbit coupling, which nothing else has, and a glass's lie in the tails of its bands. No energy has vibrations or temperature.", "known_errors": "Against 10 measured activation energies of H₂'s reaction with dangling bonds and of the H's loss, with zero-point terms, HSE06 was 0.35 eV off on average (16% of their size). That missed our marks, but beat predicting no change between like cases. The others' mean misses were: HISS 0.36 eV (17%), r²SCAN 0.39 eV (18%). At the Si and Ge of a channel, its barriers counted from H₂ in the gas were on average 0.33 eV too low (21%), and its energies to free an H atom 0.48 eV too high (18%). Some of the measured barriers count from H₂ dissolved in the oxide, which could move that first error by 0.1 eV (6%) either way. Those are all in Si, SiGe, SiC or SiO₂, and no other material's, passivant's or step's energy was checked. r²SCAN's anharmonic X–H stretches were on average 2.6% from 12 measured ones, some of them on free surfaces. That failed our check, as it did no better between like cases than predicting no change. Against 10 measured levels of dangling bonds at Si and SiC under SiO₂, HSE06 was 0.58 eV off on average (28% of the gap). That failed our check, as it did no better between like cases than predicting no change. On Si its +1/0 levels were on average 0.31 eV too low (28%), and its 0/−1 levels 0.13 eV too high (12%). On SiC those of a C adatom over a second-layer C, which may not be the measured centre, were 2.01 eV too high (62%). On the hollow site, which was tried afterwards, its +1/0 level was 0.43 eV too low (13%), and its 0/−1 level 0.92 eV too high (28%). Against 46 measured levels of main-group defects in bulk crystals, placed in the middle of such stacks' channels, HSE06 gave a value for 43, and was 0.13 eV off on average (7% of the gap). That missed our marks, but beat predicting no change between like cases. Against 24 measured levels of transition metals placed likewise, HSE06 was 0.18 eV off on average (13% of the gap). That passed our check. Against 9 measured levels in insulators, which are less surely assigned, HSE06 gave a value for 7, and was 0.54 eV off on average (8% of the insulator's calculated gap), mostly too low. That missed our marks, but beat predicting no change between like cases. Against 36 measured valence offsets at insulators, HSE06 was 0.73 eV off on average (36% of their size), mostly too low. That missed our marks, but beat predicting no change between like cases. HSE06's isotropic hyperfine couplings were a median of 22% from 9 measured ones. That missed our marks, but beat predicting no change between like cases. A 4×4 k-mesh moved r²SCAN's formation energies of seven defects by up to 0.03 eV (about 1%) in a stack on Si that is 12 Å wide, and a Si vacancy's by 0.18 eV (about 5%) in one of 11 Å. The search for forms had one round unless the method says two, and it can miss a lower one, above all in a glass. After one round, a harder search put some charge over 0.1 eV lower in r²SCAN in 18 of 70 random defects, by 0.55 eV on average (19% of those formation energies) and up to 1.3. After two, a third round did so in 8 of 50 others, by 0.47 eV on average (23% of those formation energies) and up to 1.0. A state with fewer than two unpaired electrons had our DFT code's light search for lower electronic states, and its standard one lowered none of 180 such states. In 139 defects, VASP's r²SCAN levels on the same structures differed by 0.02 eV on average (0.8% of the first layer's HSE06 gap). In 73 cases drawn at random, a wider search from another seed found a passivated form over 0.1 eV lower in r²SCAN for 21, by up to 3.44 eV (74% of its binding energy). In 69 cases, VASP's r²SCAN binding energy on the same structures differed by 0.03 eV on average (0.5%).", "notes": ["Bare: In HSE06's charge +3 a neighbouring O has moved into the vacant site and left its own, which makes another defect. So a level between such a charge and another joins two different defects.", "Bare: In HSE06 these atoms have left their sites in the clean stack, by up to 3.0 Å: in charge +3, Si183; in charge +2, +1 and 0, Si183 and O200. The energies and levels of such a charge include that rearrangement.", "Bare: At a level outside the gap of GaN, one of the two charges would in time give its carrier to those bands. It stays at the defect here, since this thin cell's gap is wider or its own atoms hold it."], "conventions": "Edges, levels and orbitals count from each functional's own valence edge of GaN, where that layer comes nearest to the bare defect. A built-in field makes that edge vary with depth, which moves any energy that changes the charge. A binding energy is what it takes to remove the passivant, and a reaction energy is negative where passivation gives energy off. An energy at an edge or at mid-gap has the Fermi level there in GaN, and each defect in its lowest held charge. Atoms keep their numbers in the clean stack, added ones follow those, and z runs across the layers. Each near atom is at its periodic image nearest the defect, so a bond may cross the cell's edge. An IAO charge is an atom's charge in our DFT code's intrinsic atomic orbitals.", "band_edges_eV": {"HSE06": {"GaN": {"valence": 0.0, "conduction": 3.21}, "amorphous SiO₂": {"valence": -0.89, "conduction": 6.58}}, "HISS": {"GaN": {"valence": 0.0, "conduction": 4.06}, "amorphous SiO₂": {"valence": -1.15, "conduction": 7.39}}, "TASK": {"GaN": {"valence": 0.0, "conduction": 3.11}, "amorphous SiO₂": {"valence": -0.74, "conduction": 7.75}}, "r²SCAN": {"GaN": {"valence": 0.0, "conduction": 2.36}, "amorphous SiO₂": {"valence": -0.61, "conduction": 5.75}}, "G₀W₀ from HSE06, in the bulk crystal, on HSE06's scale, with no like correction to the defect's levels": {"known_error": "G₀W₀'s edges aren't shown to be better than the hybrids'. It has no vertex terms or vibrations, its gap of Si is 1.41 eV, or 26% over the 1.12 measured at room temperature, and a start from r²SCAN made seven crystals' gaps 6 to 15% narrower.", "GaN": {"valence": -0.8, "conduction": 3.11}}}, "binding_energy_eV": {"against a free O atom": {"with both in charge +1": {"HSE06": 7.27, "HISS": 7.38, "r²SCAN": 7.62}, "with both in charge −1": {"HSE06": 7.31, "HISS": 7.63, "r²SCAN": 7.57}, "at the valence edge": {"HSE06": 3.85, "HISS": 3.14, "r²SCAN": 5.42}, "at mid-gap": {"HSE06": 7.06, "HISS": 7.2, "r²SCAN": 7.62}, "at the conduction edge": {"HSE06": 7.31, "HISS": 7.63}}}, "reaction_energy_at_mid-gap_eV": {"exchanging atoms with O₂ molecules": {"HSE06": -4.35, "HISS": -4.67, "r²SCAN": -4.79}, "from H₂O, giving off H₂": {"HISS": -1.91, "r²SCAN": -2.31}}, "effect on the gap of GaN": {"bare, it has a deep level in the gap; with the passivant, it has a deep level in the gap": ["HSE06", "HISS", "TASK", "r²SCAN"]}, "lowest_held_charges_as_the_Fermi_level_rises_through_that_gap": {"bare": {"HSE06": ["+3", "+1", "0", "−1"], "HISS": ["+3", "+1", "0", "−1"], "TASK": ["+3", "+1", "−1"]}, "passivated": {"HSE06": ["+1", "−1"], "HISS": ["+1", "−1"], "TASK": ["+1", "−1"], "r²SCAN": ["+1", "−1"]}}, "charge_transition_levels_eV": {"bare": {"+3/+2, which are never the lowest together in HSE06": {"HSE06": 2.08, "HISS": 2.54, "TASK": 1.64, "r²SCAN": 1.38}, "+3/+1": {"HSE06": 1.71, "HISS": 2.12, "TASK": 1.29, "r²SCAN": 1.1}, "+2/+1, which are never the lowest together in HSE06": {"HSE06": 1.34, "HISS": 1.69, "TASK": 0.94, "r²SCAN": 0.82}, "−1/−2": {"HSE06": 4.13, "HISS": 4.65, "TASK": 3.77, "r²SCAN": 3.48}, "−2/−3": {"HSE06": 4.66, "HISS": 5.3, "TASK": 4.37}}, "passivated": {"+1/0, which are never the lowest together in HSE06": {"HSE06": 3.15, "TASK": 2.81, "r²SCAN": 2.54}, "+1/−1": {"HSE06": 2.94, "HISS": 3.36, "TASK": 2.52, "r²SCAN": 2.35}, "0/−1, which are never the lowest together in HSE06": {"HSE06": 2.72, "HISS": 3.09, "TASK": 2.23, "r²SCAN": 2.16}}}, "agreement_of_the_functionals": {"spread_of_the_binding_energy_at_mid-gap": "0.56 eV, or 8% of HSE06's binding energy", "all_give_the_reaction_with_the_elements_one_sign": true}, "bare_at_mid-gap_in_HSE06": [{"charge": "+3", "net_spin_moment_mu_B": 0, "atoms": [{"atom": "Si183", "bonds_angstrom": {"O208": 1.566, "O212": 1.57, "O227": 1.642, "O211": 1.76}, "bond_angles_degrees": [86.8, 106.8, 108.8, 110.0, 118.8, 124.9], "iao_charge": 1.84, "iao_charge_in_the_clean_stack": 1.72}, {"atom": "Ga147", "bonds_angstrom": {"O266": 1.83, "O200": 1.914, "N130": 1.915, "N142": 1.948}, "bond_angles_degrees": [102.8, 104.4, 105.5, 107.4, 112.2, 124.5], "iao_charge": 1.04, "iao_charge_in_the_clean_stack": 0.96}, {"atom": "Ga131", "bonds_angstrom": {"O200": 1.922, "N132": 1.943, "N119": 1.974, "N155": 2.051}, "bond_angles_degrees": [102.5, 103.2, 110.6, 111.4, 111.5, 117.2], "iao_charge": 0.95, "iao_charge_in_the_clean_stack": 0.88}, {"atom": "Ga143", "bonds_angstrom": {"O200": 1.914, "N128": 1.922, "N144": 1.936, "N160": 1.98}, "bond_angles_degrees": [106.3, 107.0, 109.1, 109.4, 111.3, 113.8], "iao_charge": 0.94, "iao_charge_in_the_clean_stack": 0.85}, {"atom": "Ga145", "bonds_angstrom": {"N132": 1.853, "N144": 1.865, "N146": 1.887}, "bond_angles_degrees": [116.7, 116.8, 117.2], "iao_charge": 1.0, "iao_charge_in_the_clean_stack": 0.97}, {"atom": "O200", "bonds_angstrom": {"Ga147": 1.914, "Ga143": 1.914, "Ga131": 1.922}, "bond_angles_degrees": [111.7, 113.5, 114.7], "iao_charge": -0.74, "iao_charge_in_the_clean_stack": -0.86}, {"atom": "Ga159", "bonds_angstrom": {"N136": 1.876, "N142": 1.882, "N160": 1.917}, "bond_angles_degrees": [113.7, 115.1, 118.9], "iao_charge": 0.97, "iao_charge_in_the_clean_stack": 0.97}, {"atom": "O227", "bonds_angstrom": {"Si183": 1.642, "Si167": 1.655}, "bond_angles_degrees": [95.3], "iao_charge": -0.9, "iao_charge_in_the_clean_stack": -0.87}], "distances_across_the_defect_angstrom": {"Ga147–Ga131": 3.17, "Ga131–Ga143": 3.21, "Ga147–Ga143": 3.22, "Si183–Ga147": 4.04, "Si183–Ga143": 4.55, "Si183–Ga131": 5.59}, "new_bonds_angstrom": {"Ga131–O200": 1.92, "Ga143–O200": 1.91, "Ga147–O200": 1.91, "Si183–O211": 1.76, "Si183–O227": 1.64}, "broken_bonds_angstrom": {"Ga145–O200": 3.45, "Ga159–O227": 2.91, "Si183–O200": 3.97}, "largest_move_of_a_host_atom_angstrom": {"within 5 Å": 2.82, "beyond": 0.67}, "included_correction_for_periodic_images_eV": 1.05}], "passivated_in_HSE06": [{"charge": "+1", "net_spin_moment_mu_B": 0, "atoms": [{"atom": "O270", "bonds_angstrom": {"Si183": 1.788, "Ga147": 2.018, "Ga131": 2.203, "Ga143": 2.21}, "bond_angles_degrees": [102.3, 102.5, 105.8, 107.3, 114.3, 122.5], "iao_charge": -0.75}], "new_bonds_angstrom": {"Ga131–O270": 2.2, "Ga143–O270": 2.21, "Ga147–O270": 2.02, "Si183–O270": 1.79}, "largest_move_of_a_host_atom_angstrom": {"within 5 Å": 0.14, "beyond": 0.05}, "included_correction_for_periodic_images_eV": 0.12, "near_atoms_angstrom": {"O270": [0.45, 0.19, -0.23], "Si183": [0.11, 0.97, 1.34], "Ga147": [0.5, -1.81, -0.47], "Ga143": [-1.18, 0.97, -1.51], "O208": [-1.42, 0.65, 1.7], "O212": [0.86, 0.25, 2.55], "O200": [0.52, 2.46, 1.0], "Ga131": [2.25, 0.96, -1.25], "N160": [-2.71, 0.33, -0.57], "N142": [-1.12, -2.28, -1.4], "O266": [0.52, -2.77, 1.06], "Ga159": [-2.7, -1.66, -0.39], "Si189": [-2.82, 1.1, 1.04], "N130": [2.07, -2.24, -1.49], "N144": [-1.08, 2.88, -1.49], "N128": [-1.06, 0.28, -3.26], "Ga145": [0.51, 3.46, -0.53]}}, {"charge": "0", "net_spin_moment_mu_B": 1, "atoms": [{"atom": "O270", "bonds_angstrom": {"Si183": 1.696, "Ga147": 1.917, "Ga143": 2.038}, "bond_angles_degrees": [109.2, 113.6, 135.0], "iao_charge": -0.78}, {"atom": "Ga131", "bonds_angstrom": {"N132": 1.948, "N119": 2.041, "N155": 2.196}, "bond_angles_degrees": [103.1, 111.8, 116.1], "iao_charge": 0.63, "iao_charge_in_the_clean_stack": 0.88}], "new_bonds_angstrom": {"Ga143–O270": 2.04, "Ga147–O270": 1.92, "Si183–O270": 1.7}, "largest_move_of_a_host_atom_angstrom": {"within 5 Å": 0.31, "beyond": 0.12}, "hirshfeld_spins": {"Ga131": 0.37, "O270": 0.1, "N119": 0.09, "N155": 0.08}, "hyperfine_couplings_MHz": [{"atom": "Ga131", "isotope": "Ga-69", "isotropic": 3591.7, "principal_values": [3515.2, 3519.5, 3740.3]}, {"atom": "O270", "isotope": "O-17", "isotropic": -144.1, "principal_values": [-171.0, -131.1, -130.3]}, {"atom": "Ga143", "isotope": "Ga-69", "isotropic": 54.9, "principal_values": [49.1, 49.9, 65.6]}, {"atom": "N119", "isotope": "N-14", "isotropic": 50.3, "principal_values": [45.9, 46.1, 58.9]}], "localised_orbitals": [{"eV": 2.33, "spin": "up", "filling": 1.0, "share_on_the_near_atoms": 0.6, "largest_shares": {"Ga131": 0.36, "O270": 0.11, "N119": 0.1, "N155": 0.08}}], "included_correction_for_periodic_images_eV": 0.0}, {"charge": "−1", "net_spin_moment_mu_B": 0, "atoms": [{"atom": "O270", "bonds_angstrom": {"Si183": 1.668, "Ga147": 1.873, "Ga131": 2.121}, "bond_angles_degrees": [103.9, 109.2, 130.9], "iao_charge": -0.81}, {"atom": "Ga131", "bonds_angstrom": {"N132": 1.959, "N119": 1.997, "O270": 2.121, "Ga143": 2.434}, "bond_angles_degrees": [83.2, 103.2, 105.2, 107.7, 123.6, 127.7], "iao_charge": 0.66, "iao_charge_in_the_clean_stack": 0.88}, {"atom": "N155", "bonds_angstrom": {"Si169": 1.744, "Ga153": 1.92, "Ga137": 1.932}, "bond_angles_degrees": [106.6, 114.6, 119.0], "iao_charge": -0.98, "iao_charge_in_the_clean_stack": -0.88}], "new_bonds_angstrom": {"Ga131–Ga143": 2.43, "Ga131–O270": 2.12, "Ga147–O270": 1.87, "Si183–O270": 1.67}, "broken_bonds_angstrom": {"Ga131–N155": 3.25}, "largest_move_of_a_host_atom_angstrom": {"within 5 Å": 0.75, "beyond": 0.37}, "localised_orbitals": [{"eV": 1.74, "spin": "both", "filling": 1.0, "share_on_the_near_atoms": 0.68, "largest_shares": {"Ga143": 0.22, "Ga131": 0.2, "O270": 0.12, "N128": 0.08}}], "included_correction_for_periodic_images_eV": 0.11}], "higher_forms_with_the_passivant": {"charge 0": {"r²SCAN": [{"eV_higher": 0.09, "net_spin_moment_mu_B": 1, "new_bonds_angstrom": {"Ga131–O270": 2.04, "Ga147–O270": 1.91, "Si183–O270": 1.71}}, {"eV_higher": 0.93, "net_spin_moment_mu_B": 1, "new_bonds_angstrom": {"Ga131–O270": 1.9, "Ga143–O270": 1.92, "Ga147–O270": 1.89}}, {"eV_higher": 1.1, "net_spin_moment_mu_B": 1, "new_bonds_angstrom": {"Ga131–O270": 1.88, "Ga143–O270": 1.94, "Ga147–O270": 1.9}}]}, "charge −1": {"r²SCAN": [{"eV_higher": 0.23, "net_spin_moment_mu_B": 0, "new_bonds_angstrom": {"Ga131–Ga143": 2.54, "Ga147–O270": 1.81, "Si183–O270": 1.62}, "broken_bonds_angstrom": {"Ga131–N155": 2.94}}]}}, "run_times": ["r²SCAN relaxation in our DFT code, 66 runs (268 to 269 atoms): 61 to 1,410 s each on 16 vCPUs (AMD EPYC, Intel Xeon, Intel Xeon 6975P-C).", "search of the defect's forms with the learned potential PET-MAD, 4 runs (268 to 269 atoms): 246 to 604 s each on 16 vCPUs (AMD EPYC, Intel Xeon).", "r²SCAN single point with a search for lower states in our DFT code, 10 runs (268 to 269 atoms): 144 to 922 s each on 16 vCPUs (AMD EPYC, AMD EPYC 9755, Intel Xeon, Intel Xeon Platinum 8488C).", "r²SCAN rough single points on the proposed forms in our DFT code, 10 runs (268 to 269 atoms): 122 to 184 s each on 16 vCPUs (AMD EPYC, Intel Xeon).", "relaxations with a learned potential, and not DFT, 18 runs (268 to 269 atoms): 8 to 23 s each on one shared H100.", "HSE06 relaxation in our DFT code, 3 runs (269 atoms): 459 to 624 s each on 16 vCPUs (AMD EPYC).", "HSE06 single point with a search for lower states in our DFT code, 6 runs (268 to 269 atoms): 38 to 82 s each on one H200.", "HSE06 relaxation in our DFT code, 6 runs (268 atoms): 17 to 37 s each on one H200.", "HSE06 relaxation in our DFT code, 2 runs (268 atoms): 33 to 38 s each on one H100.", "HSE06 single point with a search for lower states in our DFT code, 2 runs (268 atoms): 42 to 46 s each on one H100.", "HISS single point with a search for lower states in our DFT code, 4 runs (268 atoms): 61 to 64 s each on one H100.", "HISS single point with a search for lower states in our DFT code, 4 runs (268 to 269 atoms): 59 to 131 s each on one H200.", "TASK single point with a search for lower states in our DFT code, 11 runs (268 to 269 atoms): 142 to 683 s each on 16 vCPUs (AMD EPYC).", "HSE06 relaxation in our DFT code, 2 runs (269 atoms): 839 to 2,096 s each on 32 vCPUs (Intel Xeon).", "HSE06 single point with a search for lower states in our DFT code, 3 runs (269 atoms): 751 to 2,705 s each on 32 vCPUs (AMD EPYC, Intel Xeon).", "HISS single point with a search for lower states in our DFT code, 3 runs (269 atoms): 849 to 2,170 s each on 32 vCPUs (AMD EPYC, Intel Xeon)."]}